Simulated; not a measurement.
{"formula": "UW4C4", "space_group": "P4/m", "property": "Bader charges", "method": {"name": "r²SCAN, with Bader's analysis of the density", "program": "our DFT code", "known_error": "In our tests on over 100 crystals, our DFT code's and VASP's mean charges of an element differed by 0.01 e in the median, and by about 0.3 e at most, in perchlorates, where our DFT code's match a calculation with all the electrons."}, "notes": ["Sites are numbered by element in the order of the structure's list, and are given only where an element's atoms differ by 0.05 e or more.", "A Bader charge is not an oxidation state: in a salt it's usually smaller, and in an alloy it also counts how the atoms share the space.", "Our own script averages the atoms' charges, and gives any maximum of the density on a bond between two like atoms of a non-metal or metalloid to those atoms.", "Electrons between the atoms, as in an electride, count as an atom's unless the density has a maximum there.", "The values leave out spin–orbit coupling.", "The remaining notes are on the crystal's structure and ground state.", "A partly filled 5f shell has several states in r²SCAN, and a calculation can end in one that is up to 0.1 eV per atom above the lowest, with another gap and another ranking of the magnetic orders. In our tests, r²SCAN's volumes for metals with moments on uranium ran from 4% too small to 7% too large. In our tests against measurement, r²SCAN bound uranium's carbides too weakly, by 0.05 to 0.3 eV per atom, and most where they have least carbon.", "DFT can miss strong correlation in the 5f bands of uranium, so the real states at the Fermi level may be quite different.", "r²SCAN can give a metal moments that are too large, or that the real one lacks, and can choose the wrong order."], "caution": "The crystal's structure or ground state is in some doubt; see the notes after the results.", "structure": {"cell": {"a": 8.375, "c": 3.15}, "sites": [["U", "1a", 0, 0, 0], ["U", "1d", 0.5, 0.5, 0.5], ["W", "4j", 0.1572, 0.387, 0], ["W", "4k", 0.1423, 0.6821, 0.5], ["C", "4j", 0.2896, 0.6075, 0], ["C", "4k", 0.0872, 0.2287, 0.5]], "relaxed_in": "r²SCAN", "starting_structure": "a calculated one from the Materials Project"}, "values": {"mean_charges_e": {"U": 1.82, "W": 1.19, "C": -1.65}, "charges_of_unlike_sites_e": {"U1": 1.79, "U2": 1.86, "W1": 1.13, "W2": 1.26}, "mean_basin_volumes_Å3": {"U": 16.2, "W": 13.5, "C": 10.1}}, "ground_state": {"method": "r²SCAN", "program": "our DFT code", "energy_above_hull_meV_per_atom": 79, "magnetic_order": "ferrimagnetic", "kind_of_order_is_decided_in_this_method": false}, "notes_on_the_results": {"notes": ["The remaining notes are on the crystal's structure and ground state.", "The ground state's moments on uranium are the spins alone, without the orbital moments that spin–orbit coupling brings. The real moments on uranium, and their order, may be quite different, and in many such metals they vanish.", "The magnetic order is undecided, since the lowest states are too close to rank with confidence.", "A distortion to a lower symmetry strains the crystal by up to 0.4% and shifts atoms by up to 0.02 Å, which is averaged out in the structure that is given."]}, "run_times": {"this_property": ["Our DFT code, r²SCAN single point with Bader charges (36 atoms, 198 k-points, spin-polarised): 6.7 min on 16 vCPUs (AMD EPYC)."]}}